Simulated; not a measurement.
{"formula": "Hf3Co2Pd2As4", "space_group": "Pm", "property": "plasma frequency and Fermi velocity", "method": {"name": "r²SCAN", "program": "The DFT code and BoltzTraP2 26.3.1", "known_error": "In our tests on 28 metals, its plasma frequencies missed the measured ones by 13% in the median and were mostly too high, most of all in the magnets Fe and FeSn, at 1.7 and 2.6 times the measured."}, "notes": ["BoltzTraP2 interpolated the bands from 299 irreducible k-points. The sums over the Fermi surface are at 300 K, without spin–orbit coupling. The plasma frequency is Drude's, unscreened. All electrons are taken to have one mean free path λ, which isn't calculated. Correlations that make electrons heavier are left out.", "These are the figures of the magnetic order that is given, and can change much with that order.", "The remaining notes are on the crystal's structure and ground state.", "r²SCAN puts the magnetic metals Cr, Fe and Co too low in energy beside many of their compounds, so one that has been made can seem unstable, most of all where that element is among its competing phases.", "r²SCAN can give a metal moments that are too large, or that the real one lacks, and can choose the wrong order."], "caution": "The crystal's structure or ground state is in some doubt; see the notes after the results.", "values": {"plasma_frequency_eV": 1.5, "rms_fermi_velocity_1e5_m_per_s": 1.81, "resistivity_times_mean_free_path_1e-16_ohm_m2": 44.9, "lowest_plasma_frequency_eV": 1.18, "highest_plasma_frequency_eV": 1.77, "resistivity_times_mean_free_path_along_best_axis_1e-16_ohm_m2": 36.8, "resistivity_times_mean_free_path_along_worst_axis_1e-16_ohm_m2": 63.1, "spin_polarisation_of_current_percent": -4}, "structure": {"cell": {"a": 6.49, "b": 3.879, "c": 7.324, "beta": 92.03}, "sites": [["Hf", "1a", 0, 0, 0], ["Hf", "1a", 0.4872, 0, 0.8623], ["Hf", "1b", 0.5469, 0.5, 0.475], ["Co", "1a", 0.395, 0, 0.224], ["Co", "1b", 0.6498, 0.5, 0.1147], ["Pd", "1a", 0.8748, 0, 0.6077], ["Pd", "1b", 0.1803, 0.5, 0.7373], ["As", "1a", 0.263, 0, 0.5226], ["As", "1a", 0.7596, 0, 0.2812], ["As", "1b", 0.279, 0.5, 0.0875], ["As", "1b", 0.7711, 0.5, 0.8124]], "relaxed_in": "r²SCAN", "starting_structure": "a calculated one from the Open Quantum Materials Database"}, "ground_state": {"method": "r²SCAN", "program": "dft", "energy_above_hull_meV_per_atom": 35, "magnetic_order": "ferromagnetic", "kind_of_order_is_decided_in_this_method": false}, "notes_on_the_results": {"notes": ["The plasma frequency is 1.77 eV along b, 1.50 at 6° from c and 1.18 at 6° from the normal to the bc plane, with a root mean square of 1.50.", "The resistivity times λ is 36.8 × 10⁻¹⁶ Ω m² along b, 42.1 at 4° from c and 63.1 at 4° from the normal to the bc plane, with a harmonic mean of 44.9.", "The mean plasma frequency is 1.04 eV for the majority spin and 1.08 eV for the minority spin, which add in squares. In these sums the two spins have 0.07 and 0.37 states per eV and atom, with root-mean-square velocities of 3.08 and 1.43 × 10⁵ m/s. With one relaxation time, the current's spin polarisation is 4%, in favour of the minority spin.", "The remaining notes are on the crystal's structure and ground state.", "The magnetic order is undecided, since the lowest states are too close to rank with confidence."]}, "run_times": {"this_property": ["r²SCAN single point with band energies, 3 runs (11 atoms, 512 k-points, spin-polarised): from 78 s (bands at 124 k-points) to 2.0 min (bands at 320 k-points) on 16 vCPUs (AMD EPYC), summing to 5.0 min.", "BoltzTraP2, band interpolation and Boltzmann transport, 2 runs (11 atoms, 10 bands): 4 s (124 irreducible k-points) and 4 s (299 irreducible k-points) on 4 vCPUs (AMD EPYC).", "Together these used 81 vCPU-minutes."]}}